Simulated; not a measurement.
{"formula": "Sr4NiRu3O12", "space_group": "Im-3m", "property": "magnetic ground state among collinear orders", "method": {"name": "r²SCAN+U (U = 2.4 eV on Ni)", "program": "dft", "known_error": "On oxides and halides with a U in our tests, it told rightly whether a magnet has a net moment or is an antiferromagnet in 158 of 184, missed measured ordered moments by 0.3 μB on average, and gave an order to 10 of 11 that really have none. Its competing phases and elements may have used any of our builds. Put on one zero, their energies agreed within 0.13 meV per atom in nine of ten, but about one magnetic run in fifty ended in another state."}, "notes": ["The moments are spins alone, and a site's is that within a sphere whose radius is about 0.4 of its atom's shortest bond. That holds only a third to three quarters of a 4d or 5d ion's spin.", "A label such as O2 counts that element's sites, in the structure's order."], "caution": "Some of these results are doubtful; see the notes after them.", "values": {"magnetic_order": "antiferromagnetic", "kind_of_order_is_decided_in_this_method": true, "net_moment_μB_per_formula_unit": 0.0, "site_moments_μB": {"Ni": [1.73, -1.73], "Ru": [1.22, -1.22], "O2": [0.24, -0.24]}, "list_of_orders": [{"order": "the ground state's order (spins opposed in none of the Ni–Ru pairs at 3.94 Å and all of the Ru–Ru pairs at 3.94 Å)", "energy_meV_per_magnetic_atom": -28}, {"order": "spins opposed in 1/3 of the Ni–Ru pairs at 3.94 Å and 2/3 of the Ru–Ru pairs at 3.94 Å", "energy_meV_per_magnetic_atom": -9.6}, {"order": "spins opposed in 1/3 of the Ni–Ru pairs at 3.94 Å and 1/3 of the Ru–Ru pairs at 3.94 Å", "energy_meV_per_magnetic_atom": -4.2}, {"order": "parallel spins", "energy_meV_per_magnetic_atom": 0}, {"order": "spins opposed in all of the Ni–Ru pairs at 3.94 Å and all of the Ru–Ru pairs at 3.94 Å", "energy_meV_per_magnetic_atom": 18.5}, {"order": "Ni opposed to Ru (spins opposed in all of the Ni–Ru pairs at 3.94 Å and none of the Ru–Ru pairs at 3.94 Å)", "energy_meV_per_magnetic_atom": 48}]}, "structure": {"cell": {"a": 7.857}, "sites": [["Sr", "8c", 0.25, 0.25, 0.25], ["Ni", "2a", 0, 0, 0], ["Ru", "6b", 0, 0.5, 0.5], ["O", "12d", 0.25, 0, 0.5], ["O", "12e", 0.257, 0, 0]], "relaxed_in": "r²SCAN+U (U = 2.4 eV on Ni)", "starting_structure": "a calculated one from the Alexandria database"}, "ground_state": {"method": "r²SCAN+U", "program": "dft", "energy_above_hull_meV_per_atom": 35}, "notes_on_the_results": {"notes": ["By their coarse meshes of k-points, the list's energies can be several meV off.", "Spins are opposed in all of the Ru–Ru pairs at 3.93 Å and in all of the Ni–Ru pairs at 5.56 Å. The pairs that O bridges at over 140° are Ni–O–Ru at 3.93 Å (180°), all parallel; and Ru–O–Ru at 3.93 Å (180°), all opposed.", "This is the lowest state found from 17 collinear starts. The list's distances and energies, per Ni or Ru atom, are from rougher runs with fewer k-points, on the structure relaxed from parallel spins. With the two compared states relaxed and with the full k-points, this state lies 28 meV per Ni or Ru atom below parallel spins. The list leaves out further states, from +7.1 up.", "The electrons with a U may settle in several states, and this is the lowest that a search found in this cell.", "The ground state's Fermi level lies about 0.4 eV above a gap of about 0.3 eV, with 2 electrons between them for every 40 atoms.", "The crystal comes out as a metal with its U, which suits insulators: a U favours moments, and an order of charges or orbitals that would open a gap can be missed.", "The ground state leaves out spin–orbit coupling, which is strong on Ru, and can change or remove the moments, and with them the order and any gap."]}}